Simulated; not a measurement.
{"formula": "YTiSbO6", "space_group": "P-31c", "property": "elastic stiffness", "method": {"name": "r²SCAN, from the stresses under strains of about 1% with the atoms relaxed, at 0 K", "program": "dft", "known_error": "In our tests of r²SCAN on semiconductors and insulators without moments, the bulk modulus was typically 6% from the measured one (167 crystals), and the shear modulus 4%, mostly too high (57)."}, "notes": ["The constants are the independent ones, in Voigt's notation, with x along a and y in the plane of a and b.", "The first three moduli are a polycrystal's, as Hill's means of Reuss's and Voigt's bounds, and they give the sound speeds and the Debye temperature. The hydrostatic bulk modulus is a single crystal's, in the limit of zero pressure. The minimum conductivity is Cahill's estimate of what vibrations alone would carry in the same solid fully disordered, at high temperature, and isn't the crystal's.", "An elastically stable crystal can still have unstable vibrations.", "The values leave out spin–orbit coupling.", "The remaining notes are on the crystal's structure and ground state.", "In a wide-gap oxide of Ti, V, Nb, Ta, Mo or W, the gap in r²SCAN is typically 0 to 15% below the measured edge of absorption, by our tests."], "structure": {"cell": {"a": 5.17, "c": 9.718}, "sites": [["Y", "2b", 0, 0, 0], ["Ti", "2c", "1/3", "2/3", 0.25], ["Sb", "2d", "2/3", "1/3", 0.25], ["O", "12i", 0.002, 0.3626, 0.1392]], "relaxed_in": "r²SCAN", "starting_structure": "a calculated one from the Alexandria database"}, "values": {"bulk_modulus_GPa": 162, "shear_modulus_GPa": 75.1, "young_modulus_GPa": 195, "poisson_ratio": 0.3, "elastically_stable": true, "elastic_constants_GPa": {"C11": 305, "C12": 142, "C13": 107, "C33": 190, "C44": 81.6, "C15": 24.1}, "density_g_per_cm3": 5.23, "hydrostatic_bulk_modulus_GPa": 155, "bulk_modulus_bounds_GPa": [155, 168], "shear_modulus_bounds_GPa": [71.6, 78.7], "universal_anisotropy_index": 0.58, "bulk_over_shear_modulus": 2.15, "young_moduli_along_x_y_z_GPa": [205, 205, 139], "linear_compressibilities_along_x_y_z_per_TPa": [1.34, 1.34, 3.75], "longitudinal_sound_speed_km_per_s": 7.07, "transverse_sound_speed_km_per_s": 3.79, "mean_sound_speed_km_per_s": 4.23, "debye_temperature_K": 543, "minimum_lattice_thermal_conductivity_W_per_m_K": 1.5}, "ground_state": {"method": "r²SCAN", "program": "dft", "energy_above_hull_meV_per_atom": 20, "magnetic_order": "none"}, "run_times": {"this_property": ["r²SCAN relaxation in a fixed cell for the elastic constants, 4 runs (18 atoms, 108 k-points): from 13 s (5 steps) to 19 s (4 steps) on 16 vCPUs (AMD EPYC), summing to 64 s."]}}